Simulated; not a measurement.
{"formula": "SiSF2", "space_group": "Pnna", "property": "electronic permittivity and Born charges", "method": {"name": "HSE06 perturbation theory, with the ions held, on the structure from r²SCAN+rVV10", "program": "dft", "known_error": "In our tests of HSE06 on 19 crystals without moments, the electronic permittivity was typically 2% from the measured one, and at worst 35% too low."}, "notes": ["The indices and the reflectance, at normal incidence, hold well below the gap and above the vibrations, and the polarisability is by Clausius and Mossotti's relation. A single permittivity is a mean over directions, and the single index and the reflectance follow from the mean electronic permittivity. The principal indices are listed lowest first, and the birefringence is their spread.", "Tensors have x along a and y in the plane of a and b, and a Born tensor is that of the atom at its site's listed position, with a row for each direction of the field.", "The structure's stability wasn't tested in HSE06.", "The remaining notes are on the crystal's structure and ground state.", "The gap of a halide in r²SCAN+rVV10 is typically 25 to 35% too narrow, by our tests."], "caution": "Some of these results are doubtful; see the notes after them.", "values": {"electronic_permittivity": 2.49, "refractive_index": 1.58, "principal_refractive_indices": [1.491, 1.587, 1.655], "birefringence": 0.163, "reflectance_below_the_gap": 0.05, "electronic_polarisability_Å3_per_formula_unit": 5.81, "electronic_permittivity_tensor": [[2.52, 0, 0], [0, 2.74, 0], [0, 0, 2.22]], "born_charges_e": [{"site": "Si", "mean": 2.72, "tensor": [[2.23, -0.42, 0], [-1.08, 3.21, 0], [0, 0, 2.72]]}, {"site": "S", "mean": -0.91, "tensor": [[-0.72, 0, 0], [0, -1.38, -0.64], [0, -0.4, -0.62]]}, {"site": "F", "mean": -0.9, "tensor": [[-0.75, 0.09, 0.33], [0, -0.91, -0.22], [0.33, -0.24, -1.05]]}]}, "structure": {"cell": {"a": 5.576, "b": 4.637, "c": 11.342}, "sites": [["Si", "4c", 0.25, 0, 0.151], ["S", "4d", 0.0044, 0.25, 0.25], ["F", "8e", 0.0916, 0.7005, 0.4297]], "relaxed_in": "r²SCAN+rVV10", "starting_structure": "a calculated one from the Alexandria database"}, "ground_state": {"method": "r²SCAN+rVV10", "program": "dft", "energy_above_hull_meV_per_atom": 44, "magnetic_order": "none"}, "notes_on_the_results": {"notes": ["Those differ slightly, which adds to the error of any difference between the runs, and can by itself fail a check.", "The field's k-mesh was a little too coarse. So HSE06's response is corrected by two thirds of the change that r²SCAN shows from that mesh to a converged one, since HSE06's electronic permittivity changed by about that share in our tests. Uncorrected, the mean electronic permittivity is 2.47."]}, "run_times": {"this_property": ["HSE06 single point (16 atoms, 8 k-points): 10 s on 16 vCPUs (Intel Xeon).", "HSE06 DFPT permittivity and Born charges with their ground state (16 atoms, 8 k-points): 3.3 min on 16 vCPUs (Intel Xeon).", "r²SCAN DFPT permittivity and Born charges with their ground state (16 atoms, 8 k-points): 80 s on 4 vCPUs (Intel Xeon).", "r²SCAN DFPT permittivity and Born charges with their ground state (16 atoms, 40 k-points, further k-points of its own for the field's response): 13 s on 16 vCPUs (AMD EPYC).", "Together these used 65 vCPU-minutes."]}}